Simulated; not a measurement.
{"formula": "MnRhSn4", "space_group": "I422", "property": "magnetocrystalline anisotropy and orbital moments", "method": {"name": "r²SCAN with spin–orbit coupling, in the projected form, by second variation, summed by tetrahedra", "program": "dft", "known_error": "On 20 ferromagnetic metals in our tests, given their measured structures and orders, it had the measured easy direction for 16 and the anisotropy constant within a factor of two for 10, but another order can reverse its sign. r²SCAN has no unique form for spins that can tilt. On 60 random magnets with small cells, in the DFT code but with smearing, older PAW data and coarser k-meshes, the spin–orbit part in its multicollinear form, which we trust less, differed from the projected form's by a median of 21%, and had the other sign for 6. In the projected form, second variation came within 10% of self-consistent runs for 56 of the 58 of those that had both."}, "notes": ["In the calculated order, spins are opposed in all of the Mn–Mn pairs at 5.44 Å and in none at 5.51 Å. The real crystal's pattern can be another.", "The anisotropy is for 0 K, and includes the dipolar energy. We haven't tested the orbital moments against measurements.", "The remaining notes are on the crystal's structure and ground state.", "r²SCAN puts grey tin, the reference for Sn, about 0.1 eV per atom too far below white tin, the metal (against the real difference in Mehl et al., arXiv:2010.07168). So a metal's formation energy can be about 0.1 eV too high for each Sn atom, as our fit to measured intermetallics also finds, with a wide scatter. That changes its energy above the hull only where elemental Sn is a competing phase.", "r²SCAN can give a metal moments that are too large, or that the real one lacks, and can choose the wrong order."], "structure": {"cell": {"a": 6.63, "c": 5.51}, "sites": [["Mn", "2a", 0, 0, 0], ["Rh", "2b", 0, 0, 0.5], ["Sn", "8j", 0.3398, 0.8398, 0.25]], "relaxed_in": "r²SCAN", "starting_structure": "a calculated one from the Open Quantum Materials Database"}, "values": {"anisotropy_constant_MJ_per_m3": -0.76, "anisotropy_energy_meV_per_magnetic_atom": -0.58, "easy_plane_at_right_angles_to": "c", "direction_is_clear_of_the_k_point_error": true, "orbital_moments_μB": {"spins along c": {"Mn": 0.024, "Rh": 0.029}, "spins along a": {"Mn": 0.021, "Rh": 0.036}}}, "ground_state": {"method": "r²SCAN", "program": "dft", "energy_above_hull_meV_per_atom": 63, "magnetic_order": "antiferromagnetic"}, "notes_on_the_results": {"notes": ["Spin–orbit coupling is added to the collinear state by second variation. In r²SCAN the spin moments within atomic spheres are Mn ±3.51, Rh ±0.31 μB. The magnetic atoms are taken to be those of Mn.", "The spins lie in the plane at right angles to c. Along c they cost 0.58 meV per magnetic atom more, so K = −0.76 MJ/m³, to within about 0.04 from the k-points and how they are summed.", "In meV per magnetic atom, the energy along a less that along c is made of −0.54 from spin–orbit coupling in second variation with smearing, −0.06 from removing the smearing and +0.03 from the dipolar fields between the atoms (without a sample's shape). Half the change in each element's spin–orbit energy is Mn −0.24, Rh +0.13, Sn −0.45. That splits what two elements cause together equally between them, and would add up to the first part if second order were exact.", "Orbital moments are means over a site's atoms, projected on orthogonalised (Löwdin) atomic orbitals, in second variation, and positive where parallel to the atom's spin.", "The dipolar part is summed over the spin density of the run without spin–orbit coupling. It leaves out each atom's field on itself, taking an atom to be all the points that lie nearest to it.", "In its projected form, r²SCAN sees the spin density only along the direction that is being tested, so a tilt of the spins away from that direction has no exchange field.", "The finest k-mesh has 6,048 points. The directions' energies are summed on it by tetrahedra, which have no smearing but converge more slowly with the k-mesh. The density, the spin and orbital moments and the elements' shares have a Gaussian smearing of 0.1 eV. The PAW data and the cutoff, of 528 eV, are the defaults of the DFT code."]}, "run_times": {"this_property": ["r²SCAN single point (12 atoms, 224 k-points, spin-polarised): 31 s on 8 vCPUs (Intel Xeon).", "NumPy and SciPy, dipolar sum over the spin density: 6 s on 8 vCPUs (Intel Xeon).", "r²SCAN single point with force-theorem magnetic anisotropy, continued from the converged state, 2 runs (12 atoms, 224 k-points, spin-polarised): 8.3 min (1,792-point k-mesh for the non-self-consistent bands) and 16 min (6,048-point k-mesh for the non-self-consistent bands) on 8 vCPUs (Intel Xeon).", "Together these used 3.3 vCPU-hours."]}}